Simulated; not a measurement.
{"formula": "CaIrAs", "space_group": "Cmcm", "property": "optical response and colour of a metal", "method": {"name": "r²SCAN", "program": "dft", "known_error": "In our tests on 21 metals, its reflectance near 633 nm missed the measured one by 4 percentage points in the median, but by 19 to 28 in copper, TiN and AuAl₂, and in an earlier test by 38 in VN."}, "notes": ["The spectrum is that of independent particles, without local fields or spin–orbit coupling. The free electrons' damping isn't calculated, but taken as 0.1 eV. The transitions between bands are smeared by 0.1 eV, and their lifetimes, which would smooth peaks and dips, are left out.", "A reflectance is a flat surface's at normal incidence, and the colour is that of its mirror reflection in daylight. They and ε are means over polarisations. The film is free-standing and has that mean ε, and the sunlight is AM1.5G. The sphere is far smaller than the wavelength, and a value for a range is a mean over photon energy.", "The lowest plasmon is taken as the first energy at which ε₁ rises through zero with an ε₂ under 2, or under 5 if that zero is sharp. The strongest peak of energy loss can lie far higher. Over 8 eV ε₁ often grazes zero, so the plasmon can be many eV wide, and another zero could have counted. Its energy hasn't been tested against measurement."], "values": {"unscreened_plasma_energy_of_free_electrons_eV": 3.27, "least_unscreened_plasma_energy_over_polarisations_eV": 2.19, "polarisation_of_plasmon_and_onset": "along c", "lowest_plasmon_eV": 15.22, "interband_onset_eV": null, "reflectance_percent": {"450 nm": 48, "550 nm": 53, "633 nm": 56, "650 nm": 55}, "permittivity_at_633_nm": {"ε1": -5.6, "ε2": 21}, "interband_ε2": {"0.5 eV": 34, "0.75 eV": 15, "1 eV": 16, "1.25 eV": 26, "1.5 eV": 28, "2 eV": 19, "3 eV": 8.5, "5 eV": 8.5}, "plasmonic_quality_−ε1/ε2_at_633_nm": 0.26, "colour_CIELAB": {"L*": 78, "a*": 1, "b*": 5, "C*": 5}, "sunlight_absorbed_by_an_opaque_piece_percent": 49, "daylight_through_a_10_nm_film_percent": 35, "width_of_hyperbolic_range_eV": 0.54, "absorption_of_a_small_sphere_in_water_um2_per_um3": {"400 to 700 nm": 18, "700 to 1350 nm": 4.1}, "mean_interband_ε2_from_800_to_2500_nm": 22}, "structure": {"cell": {"a": 3.738, "b": 10.729, "c": 5.677}, "sites": [["Ca", "4c", 0, 0.3145, 0.25], ["Ir", "4a", 0, 0, 0], ["As", "4c", 0, 0.5974, 0.25]], "relaxed_in": "r²SCAN", "starting_structure": "a calculated one from the Alexandria database"}, "ground_state": {"method": "r²SCAN", "program": "dft", "energy_above_hull_meV_per_atom": 35, "magnetic_order": "none"}, "notes_on_the_results": {"notes": ["The free electrons' plasma energy is 3.27 eV (3.5 along a, 2.2 along b and 3.9 along c). The plasmon is given for light polarised along c, where the crystal conducts best. That polarisation's ε₁ first rises through zero at 1.00 eV, but with an ε₂ of 16 that is too damped to count as a plasmon. The lowest zero that is sharp, or has little loss, is the plasmon at 15.22 eV.", "Up to 8 eV, the mean ε₂ of the transitions between bands has local peaks of 30 at 1.4 eV and 9.3 at 5.4 eV. For light polarised along c, the ε₂ of the transitions between bands is already over 1 at 0.3 eV, the lowest energy that is looked at, so no onset is given. A clear window, in which it stays under 1 just above the plasmon, is looked for only where the plasmon lies under 5 eV.", "At 633 nm, by axis, ε is −21 + 46i along a, 11 + 6.6i along b and −6.9 + 12i along c. Depending on the polarisation, it reflects 74% along a, 33% along b and 60% along c, a contrast of 41 points.", "Between 0.5 and 5 eV, a small sphere of it in water absorbs with its most prominent peak at 4.04 eV, where its cross-section for each volume is 41 μm² per μm³ and ε is 0.16 + 6.9i for the polarisation that absorbs most. The sphere's plasmon needs ε₁ near −3.5 and a small ε₂.", "From 2.14 eV to 2.68 eV the crystal is hyperbolic: ε₁ is negative for one polarisation and positive for another, and in both larger in size than ε₂. The loss matters least at 2.32 eV, where ε is −21 + 14i along a, 12 + 7.8i along b and −0.75 + 7.3i along c. Its lower end is set by the negative ε₁, and just beyond it ε is −27 + 27i along a. Its upper end is set by the positive ε₁, and just beyond it ε is 11 + 11i along b."]}, "run_times": {"this_property": ["r²SCAN single point with independent-particle optics (6 atoms, 480 k-points, 240-point k-mesh for the optics, 98 bands, k·p interpolation between the k-points): 66 s on 4 vCPUs (AMD EPYC)."]}}